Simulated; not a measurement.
{"formula": "SrCo(PO4)2", "space_group": "P-1", "property": "relaxed structure and formation energy", "method": {"name": "r²SCAN+U (U = 2.3 eV on Co)", "program": "dft", "known_error": "On oxides and halides with a U in our tests, it missed measured formation enthalpies by 0.03 eV per atom and volumes by 1% on average. Its competing phases and elements may have used any of our builds. Put on one zero, their energies agreed within 0.13 meV per atom in nine of ten, but about one magnetic run in fifty ended in another state."}, "notes": ["The hull is built from a list of measured and predicted phases of these elements, in the same method. Most of those were relaxed by a learned potential and then loosely by DFT, which in a few left the potential's cell as it was.", "The energies of the metals with a U, and of O₂, F₂ and Cl₂, each have a shift that is fitted to measured formation enthalpies.", "A label such as P1 counts that element's sites, in the structure's order.", "The formation energy is relative to fcc Sr (ferromagnetic in r²SCAN, unlike the real metal; the moments lower that metal by about 8 meV per Sr atom), Co's fitted energy, black P (measured enthalpies usually start from red P or else from white P, which lies higher) and O₂'s fitted energy.", "In our tests on oxides, the gap in r²SCAN with a U missed measured ones by 0.5 eV on average, and was about as often too wide as too narrow.", "r²SCAN+U can choose the wrong magnetic order, or give one to a crystal that really has none."], "caution": "Some of these results are doubtful; see the notes after them.", "values": {"formation_energy_eV_per_atom": -2.262, "energy_above_hull_meV_per_atom": 161, "band_gap_eV": 0.42, "gap_is_direct": false, "least_direct_gap_eV": 0.55, "density_g_per_cm3": 3.52, "volume_Å3_per_atom": 13.22, "magnetic_order": "antiferromagnetic", "kind_of_order_is_decided_in_this_method": true, "net_moment_μB_per_formula_unit": 0.0, "dimensions_of_bonding": 3, "is_polar": false, "nearest_neighbours_Å": {"P–O": 1.5, "Co–O": 1.82, "Sr–O": 2.45}, "neighbours": {"Sr": "8 O at 2.45 to 2.85 Å", "Co": "5 O at 1.82 to 1.94 Å", "P1 and P2": "4 O at 1.50 to 1.58 Å", "O1 and O8": "1 P at 1.56 to 1.58 Å and 1 Co at 1.82 to 1.90 Å (P–O–Co 95 to 130°)", "O2": "1 P at 1.50 Å and 1 Sr at 2.45 Å", "O3, O4 and O7": "1 P at 1.56 to 1.57 Å, 1 Co at 1.89 to 1.94 Å (P–O–Co 93 to 126°) and 1 Sr at 2.73 to 2.85 Å", "O5 and O6": "1 P at 1.50 to 1.52 Å and 2 Sr at 2.49 to 2.70 Å"}, "shortest_distances_of_other_pairs_Å": {"Sr–Co": 3.58, "Co–Co": 3.87}, "lowest_mixture_of_other_formulas": [{"formula": "SrCoP2O7", "space_group": "P2_1/c", "share_of_atoms": 0.917, "formation_energy_eV_per_atom": -2.644, "structure_is_from": "the Materials Project"}, {"formula": "O2", "share_of_atoms": 0.083}], "energy_above_that_mixture_meV_per_atom": 161}, "structure": {"cell": {"a": 5.95, "b": 6.933, "c": 8.757, "alpha": 109.56, "beta": 102.77, "gamma": 101.27}, "sites": [["Sr", "2i", 0.2341, 0.2192, 0.4391], ["Co", "2i", 0.1984, 0.821, 0.0413], ["P", "2i", 0.1047, 0.5872, 0.2746], ["P", "2i", 0.3489, 0.0332, 0.8031], ["O", "2i", 0.0682, 0.3984, 0.1009], ["O", "2i", 0.1078, 0.45, 0.663], ["O", "2i", 0.1386, 0.7968, 0.2388], ["O", "2i", 0.1518, 0.9406, 0.8721], ["O", "2i", 0.2228, 0.012, 0.6276], ["O", "2i", 0.3363, 0.5875, 0.3905], ["O", "2i", 0.4487, 0.083, 0.1948], ["O", "2i", 0.4876, 0.7396, 0.0674]], "relaxed_in": "r²SCAN+U (U = 2.3 eV on Co)", "before_relaxation": {"source": "a calculated one from the Alexandria database", "space_group": "P-1", "cell": {"a": 6.135, "b": 7.166, "c": 8.809, "alpha": 109.19, "beta": 103.56, "gamma": 102.1}, "sites": [["Sr", "2i", 0.2366, 0.2178, 0.4402], ["Co", "2i", 0.2055, 0.8153, 0.0407], ["P", "2i", 0.1033, 0.5921, 0.2787], ["P", "2i", 0.348, 0.0329, 0.8036], ["O", "2i", 0.0537, 0.4017, 0.1047], ["O", "2i", 0.1009, 0.4328, 0.6545], ["O", "2i", 0.144, 0.794, 0.238], ["O", "2i", 0.1574, 0.9322, 0.8685], ["O", "2i", 0.2203, 0.0184, 0.6295], ["O", "2i", 0.3324, 0.5884, 0.3925], ["O", "2i", 0.449, 0.0734, 0.197], ["O", "2i", 0.4897, 0.7434, 0.0619]]}}, "notes_on_the_results": {"notes": ["DFT reaches this structure both by itself and after a learned potential has taken the relaxation's first steps. No distortion of lower symmetry was looked for, except any that an order of spins or orbitals brings, so the crystal may be unstable against one.", "Through its 8 O, Sr shares edges with 2 Sr, 1 Co and 1 P, and corners with 1 Co and 6 P. Through its 5 O, Co shares edges with 1 Sr and 1 P, and corners with 1 Sr and 3 P. Through its 4 O, P1 shares corners with 4 Sr and 2 Co. Through its 4 O, P2 shares edges with 1 Sr and 1 Co, and corners with 2 Sr and 1 Co.", "No other structure of this formula was found to lie lower.", "Occupations of the d shells' natural orbitals, out of 1 for each spin, with U = 2.3 eV on Co: Co, majority 1.00 × 3, 0.99, 0.82 and minority 0.99, 0.38, 0.35, 0.24, 0.15.", "The electrons with a U may settle in several states, and this is the lowest that a search found in this cell.", "The band gap is indirect, from Γ to the zone-boundary point k = (0.5, −0.5, 0). The least direct gap lies at the zone-boundary point k = (0.5, −0.5, 0). Here k is in the reciprocal axes of the conventional cell."]}, "run_times": {"relaxation_and_ground_state": ["The learned potential PET-OMat, first guess at the structure, which DFT may not use (24 atoms): 13 s on 4 vCPUs (AMD EPYC).", "r²SCAN+U single point, 40 runs: from 8 s (24 atoms, 60 k-points, light settings) to 48 s (24 atoms, 140 k-points, spin-polarised) on 16 vCPUs (AMD EPYC), summing to 14 min.", "r²SCAN+U search for the lowest filling of the orbitals, 3 runs (24 atoms, 12 k-points, spin-polarised, light settings): 43 s to 3.4 min each on 4 vCPUs (AMD EPYC), summing to 6.1 min.", "r²SCAN+U relaxation, 4 runs (24 atoms): from 25 s (36 k-points, spin-polarised, 7 steps) to 40 s (140 k-points, 7 steps) on 16 vCPUs (AMD EPYC), summing to 2.3 min.", "r²SCAN+U single point with band energies, 2 runs (24 atoms, 140 k-points, spin-polarised): 58 s (bands at 30 k-points) and 2.5 min (bands at 239 k-points) on 16 vCPUs (AMD EPYC).", "Together these used 5.8 vCPU-hours."]}}